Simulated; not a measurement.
{"formula": "MgIn2O4", "space_group": "Fd-3m", "property": "orbital make-up of the electronic states", "method": {"name": "r²SCAN, with Löwdin's projections of the states", "program": "our DFT code", "known_error": "In our tests on 61 crystals, our DFT code and VASP agreed within 0.05 eV on a centre and 1 point on a share nine times in ten, but another choice of orbitals often changes a share by 10 to 60% of itself, and typically moves a centre by 0.1 eV, or by 0.3 for an early metal's d and 0.7 for a metal's p."}, "notes": ["Our DFT code projects the states on free atoms' orbitals, made orthogonal by Löwdin's method, and our own script averages over energy, so counts and shares are approximate.", "A shell's centre is the mean energy of the middle 80% of its filled states, over all its element's atoms, and its marks are the means around their 10% and 90% points. Its count includes its share of the bonds, so a formally empty shell has one too.", "What a shell has below the lowest energy that is counted, as in the 2s bands of N, O and F, is left out, so its count can be short.", "Energies are from the valence-band top, and states are counted down to −12 eV, or −17 for In 5s. A shell may have gaps between its marks, so its centre is a mean and needn't be a level. Weight in a distant band can pull a mark far out, and the centre too.", "The shares of the highest filled and the lowest empty state are means over any states that are degenerate with them. Those within 0.3 eV can differ, since a flatter band nearby can outweigh that state.", "These states are calculated without spin–orbit coupling, which would split In 5p.", "The remaining notes are on the crystal's structure and ground state.", "The gap in r²SCAN is typically 20 to 30% too narrow, by our tests."], "caution": "Some of these results are doubtful; see the notes after them.", "values": {"filled_shells": {"In 5s": {"electrons_per_atom": 0.5, "centre_eV": -4.31, "lower_mark_eV": -4.6, "upper_mark_eV": -3.0}, "In 5p": {"electrons_per_atom": 0.7, "centre_eV": -2.68, "lower_mark_eV": -4.2, "upper_mark_eV": -1.1}, "O 2p": {"electrons_per_atom": 5.1, "centre_eV": -1.79, "lower_mark_eV": -4.2, "upper_mark_eV": -0.3}}, "shares_within_0.3_eV_of_the_valence_band_top_percent": {"O 2p": 95, "the rest": 5}, "shares_within_0.3_eV_of_the_conduction_band_bottom_percent": {"In 5s": 35, "O 2p": 10, "In 5p": 2, "the rest": 53}, "shares_of_the_highest_filled_state_percent": {"O 2p": 96, "the rest": 4}, "shares_of_the_lowest_empty_state_percent": {"In 5s": 37, "O 2p": 6, "the rest": 57}}, "structure": {"origin_choice": 2, "cell": {"a": 8.944}, "sites": [["Mg", "8a", 0.125, 0.125, 0.125], ["In", "16d", 0.5, 0.5, 0.5], ["O", "32e", 0.2561, 0.2561, 0.2561]], "relaxed_in": "r²SCAN", "starting_structure": "a calculated one from the Alexandria database"}, "ground_state": {"method": "r²SCAN", "program": "our DFT code", "energy_above_hull_meV_per_atom": 39, "magnetic_order": "none"}, "notes_on_the_results": {"notes": ["The rest of the states lies in shells that aren't named, such as most elements' outer s, or in no orbital, as between the atoms. At the conduction-band bottom it is so large that the named shells are a poor description. Most metals' empty p shells aren't projected on, so their neighbours' counts and shares take in part of that weight.", "The remaining notes are on the crystal's structure and ground state.", "Another structure of this formula, one from the Materials Project in space group Imma, lies 6 meV per atom below the crystal."]}, "run_times": {"this_property": ["Our DFT code, r²SCAN single point with density of states (14 atoms, 5×5×5 k-mesh, 11×11×11 k-mesh for the density of states): 6 s on 16 vCPUs (AMD EPYC)."]}}